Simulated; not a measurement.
{"formula": "AgSnGeTe3", "space_group": "P2_1/m", "property": "electric field gradients and quadrupole couplings", "method": {"name": "r²SCAN+rVV10", "program": "dft", "known_error": "In our tests on 74 crystals, 83 quadrupole couplings of various elements lay typically 10% from the measured ones, and within 25% four times in five, though small ones can be far off."}, "notes": ["The gradients are for atoms at rest. Vzz is the tensor's principal value of largest size. A coupling is the size of eQVzz/h, for the isotope's tabulated quadrupole moment Q (Stone, IAEA, INDC(NDS)-0833, 2021). A site's number counts its element's sites in the structure's order.", "Spin–orbit coupling is left out, which can move the gradients at and beside Sn and Te. In our tests it moved some heavy elements' by next to nothing, and Bi's in Bi₂Se₃ by over half."], "caution": "Some of these results are doubtful; see the notes after them.", "structure": {"cell": {"a": 8.572, "b": 4.016, "c": 10.03, "beta": 103.44}, "sites": [["Ag", "2e", 0.0765, 0.25, 0.0915], ["Sn", "2e", 0.209, 0.25, 0.772], ["Ge", "2e", 0.6731, 0.25, 0.6027], ["Te", "2e", 0.0972, 0.25, 0.3718], ["Te", "2e", 0.5562, 0.25, 0.327], ["Te", "2e", 0.7245, 0.25, -0.0049]], "relaxed_in": "r²SCAN+rVV10", "starting_structure": "a calculated one from the Alexandria database"}, "values": {"sites": {"Ag": {"Vzz_1e21_V_per_m2": -3.94, "asymmetry": 0.4}, "Sn": {"Vzz_1e21_V_per_m2": 5.73, "asymmetry": 0.42}, "Ge": {"Vzz_1e21_V_per_m2": 0.94, "asymmetry": 0.87, "Vzz_axis": "at 48° to its shortest bond (to Te)", "isotope": "73Ge", "quadrupole_coupling_size_MHz": 4.44, "highest_NQR_line_MHz": 0.693}, "Te1": {"Vzz_1e21_V_per_m2": -27.9, "asymmetry": 0.05}, "Te2": {"Vzz_1e21_V_per_m2": 10.8, "asymmetry": 0.09}, "Te3": {"Vzz_1e21_V_per_m2": -4.5, "asymmetry": 0.71}}}, "ground_state": {"method": "r²SCAN+rVV10", "program": "dft", "energy_above_hull_meV_per_atom": 93, "magnetic_order": "none"}, "notes_on_the_results": {"notes": ["At Ge, a coarser mesh of k-points changes the gradient by 9%.", "By Löwdin's projections, Ge's p orbital along the axis of Vzz holds 0.78 electrons, and the two across it 0.77 each on average. These counts move charge from anions to cations, so they compare only between sites with like neighbours, and to about 0.03 electron. In our tests an imbalance of under 0.2 electron followed the gradient poorly.", "At Ag, Sn, Te1, Te2 and Te3, a coarser mesh of k-points may change the gradient by up to a quarter, or by 0.04 × 10²¹ V/m² where it is small.", "Where the asymmetry is near 1, Vzz's sign and axis say little."]}, "run_times": {"this_property": ["r²SCAN+rVV10 single point with electric field gradients, 2 runs (12 atoms): 23 s (252 k-points) and 41 s (576 k-points) on 16 vCPUs (Intel Xeon).", "r²SCAN+rVV10 single point (12 atoms, 252 k-points): 29 s on 16 vCPUs (Intel Xeon).", "Together these used 25 vCPU-minutes."]}}